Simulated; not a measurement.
{"formula": "Tl2PaI2Br4", "space_group": "C2/m", "property": "band gap", "method": {"name": "HSE06, without phonons or spin–orbit coupling", "program": "dft", "known_error": "We have no test on such magnets, and in our tests on four magnetic dioxides of actinides HSE06 missed the measured gap by 0.3 eV on average."}, "notes": ["The least direct gap is taken within one spin.", "Spin–orbit coupling, which is left out, splits a partly filled f shell, and may change this gap markedly.", "Coordinates of k are in the reciprocal axes of the conventional cell.", "The remaining notes are on the crystal's structure and ground state.", "Few compounds of Pa have been made, so a missing competing phase is likelier than usual.", "A partly filled 5f shell has several states in r²SCAN, and a calculation can end in one that is up to 0.1 eV per atom above the lowest, with another gap and another ranking of the magnetic orders.", "r²SCAN puts the filled 5f levels of protactinium too high and the empty ones too low, so the real gap may be much wider than r²SCAN's, as it was by 1.5 to 2 eV in our tests of three dioxides.", "r²SCAN+rVV10 can choose the wrong magnetic order, or give one to a crystal that really has none."], "caution": "The crystal's structure or ground state is in some doubt; see the notes after the results.", "structure": {"cell": {"a": 13.979, "b": 7.565, "c": 7.7, "beta": 124.47}, "sites": [["Tl", "4i", 0.2436, 0, 0.7923], ["Pa", "2a", 0, 0, 0], ["I", "4i", 0.2569, 0, 0.351], ["Br", "8j", 0.0449, 0.2554, 0.7938]], "relaxed_in": "r²SCAN+rVV10", "starting_structure": "a calculated one from the Alexandria database"}, "values": {"band_gap_eV": 3.09, "gap_type": "indirect, but nearly direct", "valence_top_at": "Γ", "conduction_bottom_at": "zone-boundary point k = (0, 0, 0.5)", "least_direct_gap_eV": 3.1, "least_direct_gap_at": "zone-boundary point k = (0, 0, 0.5)", "band_gap_with_spin_orbit_eV": null}, "ground_state": {"method": "r²SCAN+rVV10", "program": "dft", "energy_above_hull_meV_per_atom": 16, "band_gap_eV": 1.08, "band_gap_with_spin_orbit_eV": 0.92, "magnetic_order": "ferromagnetic", "kind_of_order_is_decided_in_this_method": false}, "notes_on_the_results": {"notes": ["Both edges belong to the majority spin.", "HSE06 with spin–orbit coupling isn't set up here for magnets. The change that the coupling makes in r²SCAN+rVV10 would leave a gap of 2.92 eV, but what it does to this partly filled shell there needn't hold in HSE06.", "The remaining notes are on the crystal's structure and ground state.", "The ground state's moments on protactinium are the spins alone, without the orbital moments that spin–orbit coupling brings. The real moments on protactinium, and their order, may be quite different, or they may vanish.", "The magnetic order is undecided, since the lowest states are too close to rank with confidence. The spins lie 7.6 Å or more apart and hardly couple, so they would be paramagnetic at all but the lowest temperatures.", "The gap depends on the order: in r²SCAN+rVV10 and on the same k-points, another state, with opposed spins and no net moment, has a gap that is 0.07 eV wider."]}, "run_times": {"this_property": ["HSE06 single point with band energies, 2 runs (9 atoms, 3×3×3 k-mesh, bands at 6 k-points, spin-polarised): 3.5 to 4.6 min each on 16 vCPUs (Intel Xeon).", "PBEsol+U single point, 2 runs (9 atoms, 2×2×2 k-mesh, spin-polarised): 6 to 14 s each on 4 vCPUs (AMD EPYC).", "PBEsol+U search for the lowest filling of the orbitals (9 atoms, 2×2×2 k-mesh, spin-polarised, light settings): 9 s on 4 vCPUs (AMD EPYC).", "Together these used 2.2 vCPU-hours."]}}